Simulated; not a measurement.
{"material": "amorphous Si₄₄C₃₀H₂₆ at 2.052 g/cm³", "family": "covalent amorphous films", "design": {"base": "Si", "second": "C", "second_percent": 30, "third": "H", "third_percent": 26, "fourth": null, "fourth_percent": 0, "packing": 88}, "nominal_atomic_percent": {"C": 30.0, "H": 26.0, "Si": 44.0}, "method": "One cell of this glass, which learned potentials quenched from the melt and DFT then relaxed. One cell's values scatter about the glass's. Springs hindered gas molecules from forming while it was hot, and where there is Si they also hinder any O from bonding to C or H. The density is an input. So fast a quench leaves far more dangling bonds than a real film has, and the composition may really crystallise or unmix. VASP then calculated the cells in r²SCAN+rVV10 at one k-point, without spin. A cell counts as relaxed if no force is over 0.15 eV/Å. A learned potential proposes how the ions follow a strain or a field, and directions in which it slides are pinned. That can leave one cell's modulus a fifth too high. The moduli are Voigt's averages, an upper bound. Neighbours are counted within 0.4 Å of the sum of their covalent radii but not across four-membered rings, and their means are over the atoms other than hydrogen. The mean bond length averages each kind of bond's median, and leaves out bonds to hydrogen. The formation energy is from the elements' crystals and molecules, whose runs had their own cutoff and k-meshes, with no correction. The electrons' responses are plain r²SCAN's. The spectrum is of independent electrons on a finer mesh, with the empty bands raised by HSE06's shift. The index is at 633 nm, from ε∞ in a finite field, with that spectrum's dispersion. A defect's absorption can pull a cell's index below √ε∞.", "check_against_measurements": {"summary": "Against measurements on deposited films, at their measured densities, this method's mean error, and its root-mean-square error in a change, were: Young's modulus 15% high and 31% (9 cases, and 4 with no value); index 31% high and 76% (10 cases, and 7 with no value); dielectric constant κ 4% low and 23% (13 cases, and 1 with no value). Over amorphous materials of all sorts, they were 1% high and 2% for 50 bond lengths, and 1% high and 13% for 53 coordination numbers. The index did no better than predicting no change. No formation energy or thermal conductivity was compared.", "properties": {"Young's modulus": {"bar": "missed, with an error in a change of 31%, against a bar of 22% and 143% for predicting no change", "least_change_taken_as_resolved": "37%"}, "dielectric constant κ": {"bar": "missed, with an error in a change of 23%, against a bar of 15% and 40% for predicting no change", "least_change_taken_as_resolved": "27%"}, "mean bond length": {"bar": "missed, with an error in a change of 2.7% among films, against a bar of 2% and 22% for predicting no change", "least_change_taken_as_resolved": "4%"}, "mean coordination number": {"bar": "missed, with an error in a change of 13% (15% among films), against a bar of 10% and 69% for predicting no change", "least_change_taken_as_resolved": "17%"}}, "failed": {"refractive index": "an error in a change of 76%, against a bar of 3.5% and 18% for predicting no change"}}, "caution": "Some of these results are doubtful; see the notes after them.", "atoms_in_the_cell": {"C": 37, "H": 32, "Si": 54}, "density_g_per_cm3": 2.052, "youngs_modulus_gpa": 106.489, "mean_coordination": 3.901, "mean_bond_length_angstrom": 1.951, "formation_energy_ev_per_atom": 0.124, "pressure_gpa": -2.731, "bulk_modulus_gpa": 54.506, "shear_modulus_gpa": 45.338, "failures": [], "structure_from_the_learned_potential": {"cubic_cell_side_angstrom": 11.728, "positions_angstrom": {"C": [[7.016, 11.639, 7.065], [4.866, 4.348, 7.498], [9.286, 1.933, 11.207], [1.583, 10.294, 5.249], [6.449, 8.735, 6.08], [2.02, 2.628, 7.272], [4.394, 9.692, 3.97], [8.193, 8.647, 8.075], [7.171, 11.332, 3.69], [8.872, 1.588, 5.367], [3.978, 0.259, 6.132], [9.521, 8.86, 3.025], [5.463, 7.016, 8.202], [11.329, 9.175, 7.59], [4.648, 6.604, 5.159], [7.036, 8.182, 3.486], [0.155, 1.182, 1.043], [1.747, 1.457, 4.536], [4.582, 1.401, 8.554], [4.506, 0.956, 3.113], [2.608, 5.792, 7.112], [9.132, 11.18, 1.056], [6.653, 3.117, 10.006], [2.0, 11.275, 8.305], [0.287, 1.703, 9.681], [7.074, 0.094, 10.25], [11.039, 11.36, 3.727], [2.112, 10.994, 2.213], [4.886, 10.11, 8.579], [9.026, 1.923, 8.399], [3.53, 3.549, 4.73], [11.351, 0.487, 6.763], [9.188, 1.768, 2.493], [9.046, 10.195, 5.652], [6.809, 1.68, 1.117], [3.497, 8.853, 6.721], [9.617, 11.183, 9.297]], "H": [[0.874, 4.157, 4.035], [7.933, 6.236, 9.298], [8.502, 4.076, 1.063], [5.468, 9.71, 11.298], [8.719, 4.099, 6.614], [5.882, 5.808, 10.455], [6.321, 2.934, 3.434], [4.623, 3.292, 1.766], [7.513, 6.613, 1.197], [0.09, 10.155, 0.502], [4.401, 4.09, 11.171], [3.471, 5.557, 2.894], [6.16, 1.667, 5.198], [9.945, 8.578, 0.255], [5.548, 10.611, 1.723], [5.711, 4.924, 3.363], [10.414, 3.571, 4.116], [9.19, 4.319, 9.804], [7.764, 8.9, 0.955], [8.092, 3.825, 3.988], [11.333, 3.604, 11.594], [6.836, 8.018, 10.446], [6.913, 2.689, 7.242], [0.5, 8.432, 10.124], [3.399, 8.598, 1.542], [11.574, 5.73, 7.16], [10.093, 8.534, 9.991], [5.557, 8.069, 1.074], [11.227, 3.358, 7.835], [3.464, 5.656, 9.761], [6.393, 4.579, 0.656], [11.519, 2.968, 5.685]], "Si": [[6.196, 1.548, 11.07], [4.05, 5.805, 8.412], [0.789, 3.252, 8.582], [1.042, 11.311, 0.597], [8.842, 0.072, 11.001], [1.68, 0.373, 10.047], [1.905, 3.138, 3.685], [3.666, 1.533, 4.734], [1.481, 8.548, 4.326], [1.013, 5.806, 8.1], [5.833, 5.951, 6.653], [1.703, 2.516, 1.312], [5.828, 4.456, 11.03], [5.176, 8.66, 7.449], [8.137, 9.712, 3.982], [10.297, 8.801, 5.982], [8.753, 7.163, 3.793], [5.537, 8.238, 4.559], [4.054, 0.91, 10.373], [5.635, 2.932, 8.39], [9.826, 9.37, 8.808], [8.559, 2.975, 9.844], [2.96, 9.369, 2.74], [2.972, 7.236, 5.916], [1.164, 11.546, 3.893], [8.487, 2.598, 1.01], [9.165, 2.801, 3.982], [7.938, 7.459, 6.405], [7.626, 9.914, 6.806], [6.86, 7.833, 1.723], [8.551, 2.639, 6.841], [5.469, 10.737, 10.231], [11.074, 9.377, 3.86], [5.395, 11.025, 3.151], [0.738, 1.91, 6.052], [7.886, 0.455, 2.155], [0.919, 8.183, 8.721], [0.686, 10.691, 6.98], [8.016, 0.318, 8.615], [10.503, 0.532, 2.132], [3.002, 1.046, 7.581], [4.387, 5.122, 3.989], [11.166, 2.159, 11.319], [5.561, 2.305, 2.35], [3.097, 0.796, 1.947], [5.233, 11.679, 7.53], [3.421, 10.279, 5.511], [3.185, 4.014, 6.553], [9.321, 9.386, 1.313], [7.11, 7.454, 9.101], [2.965, 9.64, 8.357], [10.083, 0.079, 5.396], [7.252, 0.679, 5.295], [10.647, 0.895, 8.524]]}}, "structure_relaxed_by_dft": {"cubic_cell_side_angstrom": 11.728, "positions_angstrom": {"C": [[7.003, 11.648, 7.071], [4.797, 4.293, 7.522], [9.251, 1.911, 11.205], [1.57, 10.293, 5.262], [6.453, 8.749, 6.04], [2.008, 2.614, 7.289], [4.38, 9.71, 3.961], [8.223, 8.625, 8.037], [7.159, 11.355, 3.73], [8.895, 1.606, 5.367], [3.969, 0.257, 6.153], [9.486, 8.841, 3.071], [5.498, 6.988, 8.144], [11.38, 9.204, 7.651], [4.613, 6.62, 5.123], [7.005, 8.192, 3.444], [0.145, 1.191, 1.037], [1.743, 1.447, 4.551], [4.544, 1.353, 8.606], [4.504, 0.965, 3.129], [2.596, 5.795, 7.092], [9.123, 11.159, 1.072], [6.61, 3.099, 10.044], [1.987, 11.271, 8.32], [0.279, 1.699, 9.698], [7.043, 0.08, 10.254], [11.014, 11.367, 3.729], [2.084, 11.005, 2.216], [4.879, 10.083, 8.57], [9.014, 1.94, 8.382], [3.517, 3.547, 4.721], [11.339, 0.499, 6.772], [9.179, 1.767, 2.494], [9.06, 10.224, 5.669], [6.795, 1.673, 1.131], [3.488, 8.846, 6.713], [9.589, 11.189, 9.294]], "H": [[0.871, 4.128, 3.909], [7.965, 6.192, 9.255], [8.507, 4.07, 1.046], [5.496, 9.631, 11.272], [9.306, 4.074, 6.596], [5.875, 5.807, 10.451], [6.366, 2.908, 3.477], [4.65, 3.316, 1.807], [7.548, 6.601, 1.216], [0.052, 10.14, 0.524], [4.393, 4.101, 11.244], [3.459, 5.526, 2.857], [6.162, 1.718, 5.24], [9.988, 8.56, 0.31], [5.555, 10.642, 1.71], [5.726, 4.929, 3.366], [10.467, 3.535, 4.093], [9.151, 4.312, 9.842], [7.757, 8.889, 0.882], [8.134, 3.852, 3.99], [11.263, 3.622, 11.581], [6.835, 7.969, 10.398], [7.147, 3.037, 6.908], [0.527, 8.397, 10.177], [3.358, 8.601, 1.542], [11.553, 5.753, 7.173], [10.087, 8.53, 10.015], [5.562, 8.018, 1.003], [11.225, 3.359, 7.846], [3.452, 5.72, 9.741], [6.428, 4.603, 0.681], [11.537, 3.002, 5.681]], "Si": [[6.164, 1.536, 11.097], [4.063, 5.821, 8.389], [0.783, 3.245, 8.609], [1.008, 11.295, 0.614], [8.813, 0.056, 11.01], [1.658, 0.355, 10.059], [1.918, 3.097, 3.652], [3.674, 1.538, 4.77], [1.445, 8.547, 4.331], [1.008, 5.826, 8.099], [5.865, 5.873, 6.566], [1.753, 2.547, 1.234], [5.823, 4.469, 11.067], [5.189, 8.638, 7.416], [8.106, 9.72, 4.029], [10.329, 8.782, 6.03], [8.68, 7.117, 3.817], [5.514, 8.249, 4.528], [4.028, 0.852, 10.412], [5.489, 2.933, 8.512], [9.836, 9.365, 8.819], [8.533, 2.958, 9.838], [2.939, 9.372, 2.745], [2.967, 7.228, 5.894], [1.126, 11.538, 3.919], [8.474, 2.587, 1.015], [9.187, 2.804, 3.979], [7.98, 7.467, 6.269], [7.63, 9.92, 6.793], [6.865, 7.835, 1.678], [8.65, 2.754, 6.806], [5.463, 10.687, 10.235], [11.045, 9.386, 3.907], [5.397, 11.034, 3.155], [0.727, 1.915, 6.068], [7.884, 0.452, 2.178], [0.937, 8.194, 8.761], [0.671, 10.701, 6.999], [8.0, 0.35, 8.61], [10.49, 0.534, 2.134], [2.976, 1.028, 7.612], [4.385, 5.137, 3.968], [11.123, 2.161, 11.321], [5.579, 2.315, 2.387], [3.015, 0.846, 2.076], [5.225, 11.671, 7.54], [3.408, 10.277, 5.508], [3.159, 4.003, 6.558], [9.325, 9.362, 1.354], [7.14, 7.411, 9.048], [2.969, 9.637, 8.353], [10.065, 0.094, 5.395], [7.265, 0.729, 5.32], [10.622, 0.911, 8.531]]}}, "notes_on_the_results": {"known_limit": "A later test found that the cells of amorphous Si₄₄C₃₀H₂₆ at 2.052 g/cm³ (a packing of 88) have partly unmixed. On average, H is 49% of the atoms in a cell's richer half and 9% in the other, where a random mix would give about 33% and 19%. The means over the cells may therefore depend on their size, and needn't be a uniform film's. "}, "run_times": ["melt and quenches on learned NEPs in LAMMPS, and an anneal on PET-MAD-S 1.6, 6 runs (123 to 124 atoms): 3,350 to 3,438 s each on 4 vCPUs (Intel Xeon).", "r²SCAN+rVV10 relaxation in VASP, 4 runs (123 atoms): 397 to 768 s each on 16 vCPUs (AMD EPYC, Intel Xeon).", "r²SCAN response to a field in VASP, with no result: 133 s on 16 vCPUs (AMD EPYC).", "r²SCAN+rVV10 elastic constants in VASP, 4 runs (123 atoms): 1,252 to 1,551 s each on 16 vCPUs (AMD EPYC).", "HSE06 levels in VASP, 2 runs (123 atoms): 97 to 157 s each on 16 vCPUs (AMD EPYC).", "r²SCAN optical spectrum in VASP, 2 runs (123 atoms): 580 to 650 s each on 16 vCPUs (AMD EPYC).", "r²SCAN response to a field in VASP (123 atoms): 977 s on 16 vCPUs (AMD EPYC).", "r²SCAN+rVV10 force constants in VASP (123 atoms): 844 s on 16 vCPUs (AMD EPYC)."]}